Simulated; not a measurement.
{"formula": "AgTaS3", "space_group": "Cmcm", "property": "point defect", "of": {"defect": "Ta on Ag's site"}, "method": {"name": "r²SCAN supercell at one k-point, searched from several starting structures in PBEsol, corrected for its size, and set against HSE06's band edges", "program": "VASP 6.6.1, with our DFT code for the band edges and the permittivity, and pydefect 0.10.1 for the correction", "known_error": "This sort of defect wasn't checked systematically, but donors' levels deeper than 0.1 eV were 0.4 eV from measured ones on average, and anion vacancies' 0.6 eV; formation energies were 0.5 eV off for Schottky and Frenkel pairs, nearly all in halides, and a like calculation of neutral oxygen vacancies was 0.8 eV off; those tests had no host whose gap r²SCAN closes."}, "notes": ["Charges from +4 to 0 were calculated, in a supercell of 50 atoms whose images lie 10.3 Å apart. There, at one mean-value k-point, away from Γ, VASP relaxed 23 defect structures with PBEsol, and then, with r²SCAN, the best at each charge that the defect held. A relaxation stops, often at its first step in the second functional, once it is predicted to gain under 4 meV more in the first or 8 meV in the second, and that gain is counted. One that runs out of steps may have up to 50 meV left. The size correction (after Kumagai and Oba) uses a static permittivity of 12 to 20 by axis, from our DFT code's perturbation theory with r²SCAN. That functional gives this crystal next to no gap, so the permittivity is a rough one, from a coarse k-mesh that avoids the points of high symmetry, and with the response to a field in HSE06.", "The values leave out spin–orbit coupling.", "The remaining notes are on the crystal's structure and ground state.", "A real form can lie above another if it is made at high pressure or temperature. DFT can also misrank two forms, as r²SCAN puts rutile above anatase, and hcp Co above bcc.", "r²SCAN puts Cu's and Ag's filled d levels too high, so such a compound's gap is typically 0.6 to 1.1 eV too narrow, and can close."], "caution": "Some of these results are doubtful; see the notes after them.", "structure": {"cell": {"a": 3.387, "b": 14.139, "c": 7.781}, "sites": [["Ag", "4a", 0, 0, 0], ["Ta", "4c", 0, 0.2627, 0.25], ["S", "4c", 0, 0.8962, 0.25], ["S", "8f", 0, 0.3266, 0.5707]], "relaxed_in": "r²SCAN", "starting_structure": "a measured one from the Crystallography Open Database"}, "values": {"host_band_gap_eV": 0.39, "stable_charges": [2, 1, 0], "further_charges_may_be_stable": true, "transition_levels": [{"charges": "+2/+1", "above_valence_band_eV": 0.06, "below_conduction_band_eV": 0.33}, {"charges": "+1/0", "above_valence_band_eV": null, "below_conduction_band_eV": null}], "formation_energy_with_fermi_level_at_valence_band_top_eV": {"+3": 4.01, "+2": 3.62, "+1": 3.68, "0": null}, "formation_energy_with_fermi_level_in_mid_gap_eV": 3.87, "growth_for_these_energies": {"favours_the_defect": "most", "chemical_potentials_from_elements_at_0_K_eV": {"Ta": -3.23, "Ag": -0.21}, "in_equilibrium_with": ["solid TaS₃", "solid AgTa₄S₈ (structure by analogy)", "solid Ag₃TaS₄ (structure by analogy)"]}, "unpaired_electrons": {"+2": null, "+1": 1}}, "ground_state": {"method": "r²SCAN", "program": "our DFT code", "energy_above_hull_meV_per_atom": 11, "magnetic_order": "none"}, "notes_on_the_results": {"notes": ["Aligned by the mean electrostatic potential, HSE06's valence-band top lies 0.32 eV below r²SCAN's, and its conduction-band bottom 0.07 eV above r²SCAN's, whose gap is 0.00 eV with the supercell's settings. Since its bands meet or nearly do, r²SCAN's edges needn't be the same states as HSE06's, so whatever rests on them is rough. Unless it is said below, a deep level stays put while those edges move, so its depth changes by that edge's shift.", "The level (+1/0) isn't given: a further electron may well be held like the one before it, but this method can't show how deeply. It isn't known whether the defect can turn negative.", "At a charge of +2, it has 4 S at 2.34 to 2.41 Å, where Ag had 2 S at 2.44 Å, and lies 1.0 Å off the site. At a charge of +1, with one unpaired electron and 71% of the atoms' spin on one Ta, it has 4 S at 2.35 to 2.49 Å, where Ag had 2 S at 2.44 Å, and lies 1.0 Å off the site.", "Where Ta has a partly filled d or f shell, its levels are less sure, since r²SCAN misplaces such a shell. The spin isn't settled, since with two unpaired electrons the charge of +2 lies only about 0.02 eV higher than with none. That near the valence-band top, and at so high a charge, (+2/+1) may not lie in the gap at all, given the error of the correction for the cell's size.", "These further numbers aren't settled. By r²SCAN's own states, at +4, +3, +2, +1 and 0, (+1/0) lies 0.51 eV inside the conduction band. A carrier in a wide orbital is counted from its band edge there, and moves with it from r²SCAN to HSE06. The energy of so spread an electron depends on the cell. At its one k-point, the perfect crystal's lowest empty level lies 0.42 eV above the conduction-band bottom.", "These numbers aren't settled, and are only for information. With the Fermi level at the valence-band top, the formation energy came out at 4.04 eV or less at a charge of 0. A bound isn't a run's energy, but that of the next charge with a weakly bound carrier added.", "With the Fermi level at the valence-band top, the formation energy is 4.66 eV at a charge of +4. By these runs that charge is never stable, and in a larger cell the defect may not keep it.", "At a charge of +3, where it isn't stable, the last carriers may be the band's own, which only so small a cell holds near the defect. The level (+2/+1) lies inside r²SCAN's own valence band, and would leave the gap if it moved with that edge to HSE06's. Each charge's spin was chosen at a k-point that splits degenerate levels, and in PBEsol unless another came close there, so a higher one may be the true one. Only the nearest neighbours are listed, so longer bonds may be left out.", "The remaining notes are on the crystal's structure and ground state.", "The crystal lies 11 meV per atom above another structure of this formula, one from our own calculations in space group P-1."]}, "run_times": {"this_property": ["Our DFT code, r²SCAN single point (10 atoms, 60 k-points): 10 s on 4 vCPUs (Intel Xeon).", "Our DFT code, HSE06 single point with band energies, 2 runs (10 atoms, 80 k-points): 31 s (bands at 1 k-point) and 58 s (bands at 6 k-points) on 16 vCPUs (AMD EPYC).", "Our DFT code, HSE06 single point (10 atoms, 80 k-points): 23 s on 16 vCPUs (AMD EPYC).", "Our DFT code, r²SCAN single point with band energies (10 atoms, 108 k-points, bands at 4 k-points): 14 s on 4 vCPUs (Intel Xeon).", "Our DFT code, r²SCAN DFPT permittivity and Born charges with their ground state, stopped by an error (10 atoms, 60 k-points): 3.4 min on 16 vCPUs (Intel Xeon).", "Our DFT code, HSE06 DFPT permittivity and Born charges with their ground state (10 atoms, 60 k-points): 7.6 min on 32 vCPUs (AMD EPYC).", "Our DFT code, r²SCAN DFPT Γ-point phonons with their ground state (10 atoms, 60 k-points): 8.9 min on 16 vCPUs (Intel Xeon).", "pydefect, finite-size charge corrections, 26 runs: 2 to 3 s each on 4 vCPUs, summing to 55 s.", "Its runs, timed or not, include those on the perfect crystal, and any on an element, but not those behind its hull of competing phases."]}}